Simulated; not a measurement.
{"formula": "Ca4Nb2O9", "space_group": "P2_1/c", "property": "band gap", "method": {"name": "HSE06, without phonons or spin–orbit coupling, but for the values that name the coupling", "program": "dft"}, "notes": ["HSE06's band edges were sought on its k-mesh, at points where the ground state's bands lie at or near their edges, and where its own levels pointed to a narrower gap. So a place that symmetry doesn't fix is usually taken from those bands, and is only rough.", "Coordinates of k are in the reciprocal axes of the conventional cell.", "The remaining notes are on the crystal's structure and ground state.", "A crystal with this formula and space group has been made, but this one began from another, predicted structure, and needn't have the same arrangement of atoms."], "structure": {"cell": {"a": 7.925, "b": 5.793, "c": 18.387, "beta": 114.97}, "sites": [["Ca", "4e", 0.0777, 0.0687, 0.8338], ["Ca", "4e", 0.1596, 0.005, 0.6656], ["Ca", "4e", 0.2581, 0.5549, 0.0106], ["Ca", "4e", 0.4111, 0.0519, 0.1636], ["Nb", "2a", 0, 0, 0], ["Nb", "2b", 0.5, 0, 0], ["Nb", "4e", 0.3196, 0.517, 0.8308], ["O", "4e", 0.1066, 0.2122, 0.5549], ["O", "4e", 0.1531, 0.0483, 0.3804], ["O", "4e", 0.1466, 0.6665, 0.6001], ["O", "4e", 0.1834, 0.1751, 0.2421], ["O", "4e", 0.207, 0.7058, 0.2793], ["O", "4e", 0.2226, 0.5375, 0.4683], ["O", "4e", 0.4602, 0.1962, 0.9048], ["O", "4e", 0.4679, 0.0444, 0.6969], ["O", "4e", 0.4904, 0.7167, 0.9363]], "relaxed_in": "r²SCAN", "starting_structure": "a calculated one from the Materials Project"}, "values": {"band_gap_eV": 4.61, "gap_type": "indirect", "valence_top_at": "near k = (0.1, 0.24, −0.15)", "conduction_bottom_at": "Γ", "least_direct_gap_eV": 4.65, "least_direct_gap_at": "Γ", "band_gap_with_spin_orbit_eV": 4.6}, "ground_state": {"method": "r²SCAN", "program": "dft", "energy_above_hull_meV_per_atom": 15, "band_gap_eV": 3.57, "magnetic_order": "none"}, "notes_on_the_results": {"notes": ["At their nearest, the two edges' k-points lie 0.27 Å⁻¹ apart.", "The gap with spin–orbit coupling is HSE06's, less the 0.01 eV that the coupling takes from the gap in r²SCAN on this structure.", "The remaining notes are on the crystal's structure and ground state.", "The crystal lies 15 meV per atom above another structure of this formula, one from the Materials Project in space group P2_1/c too but with its atoms arranged differently."], "on_the_method": {"known_error": "In our tests on 35 oxides of early transition metals to which it gave over 4 eV, HSE06's gap was always wider than the measured one, mostly an edge of absorption, by 1.0 eV on average."}}, "run_times": {"this_property": ["HSE06 single point with band energies (60 atoms, 8 k-points, bands at 5 k-points): 38 s on 32 vCPUs (AMD EPYC).", "r²SCAN+SOC single point with band energies (60 atoms, 12 k-points, with a search for the band edges over many further k-points): 55 s on 16 vCPUs (AMD EPYC).", "Together these used 35 vCPU-minutes.", "Of these, the runs added for a study of the band edges with spin–orbit coupling (methods run: r²SCAN+SOC) used 15 vCPU-minutes.", "A calculation may also rest on runs that weren't added for it."]}}